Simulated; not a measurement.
{"formula": "Au3Sb2Te2", "space_group": "P-1", "property": "relaxed structure and formation energy", "method": {"name": "r²SCAN+rVV10", "program": "dft"}, "notes": ["The values with spin–orbit coupling rest on a further run, with no atom moved. All the others leave it out.", "The hull is built from a list of measured and predicted phases of these elements, in the same method. Most of those were relaxed by a learned potential and then loosely by DFT, which in a few left the potential's cell as it was.", "In our tests the cohesive energies of 22 transition metals missed by 0.4 eV per atom on average, and a compound carries its elements' errors in proportion.", "The states at the Fermi level are averaged over about 0.1 eV.", "A label such as Au1 counts that element's sites, in the structure's order.", "The formation energy is relative to fcc Au, rhombohedral Sb and trigonal Te.", "Our list of phases has no other structure of this formula, so none was compared."], "structure": {"cell": {"a": 4.729, "b": 6.024, "c": 7.025, "alpha": 79.54, "beta": 73.45, "gamma": 79.79}, "sites": [["Au", "1a", 0, 0, 0], ["Au", "2i", 0.2769, 0.7213, 0.4969], ["Sb", "2i", 0.5167, 0.8977, 0.7283], ["Te", "2i", 0.0752, 0.5776, 0.2188]], "relaxed_in": "r²SCAN+rVV10", "before_relaxation": {"source": "a calculated one from the Alexandria database", "space_group": "P-1", "cell": {"a": 5.194, "b": 5.702, "c": 7.617, "alpha": 78.48, "beta": 70.88, "gamma": 78.79}, "sites": [["Au", "1a", 0, 0, 0], ["Au", "2i", 0.2645, 0.7262, 0.4955], ["Sb", "2i", 0.4745, 0.8943, 0.7201], ["Te", "2i", 0.0972, 0.5723, 0.2342]]}}, "values": {"formation_energy_eV_per_atom": 0.001, "energy_above_hull_meV_per_atom": 102, "cohesive_energy_eV_per_atom": 3.15, "band_gap_eV": 0.0, "states_at_fermi_level_per_eV_per_atom": 0.29, "unenhanced_sommerfeld_coefficient_mJ_per_K2_per_mol_of_atoms": 0.68, "density_g_per_cm3": 9.68, "volume_Å3_per_atom": 26.71, "magnetic_order": "none", "formation_energy_with_spin_orbit_eV_per_atom": 0.005, "band_gap_with_spin_orbit_eV": 0.0, "states_at_fermi_level_with_spin_orbit_per_eV_per_atom": 0.29, "dimensions_of_bonding": 3, "is_polar": false, "nearest_neighbours_Å": {"Au–Sb": 2.68, "Au–Te": 2.73}, "neighbours": {"Au1": "2 Sb at 2.69 Å and 2 Te at 2.74 Å [AuSb₂Te₂ square]", "Au2": "2 Sb at 2.68 and 2.71 Å, 2 Te at 2.73 and 2.80 Å and 1 Au at 3.09 Å", "Sb": "3 Au (1 at 2.68, 1 at 2.69 and 1 at 2.71 Å) and 1 Te at 3.18 Å [2 more Te at 3.83 to 3.86 Å]", "Te": "3 Au (1 at 2.73, 1 at 2.74 and 1 at 2.80 Å) and 1 Sb at 3.18 Å"}, "shortest_distances_of_other_pairs_Å": {"Sb–Sb": 3.26}, "lowest_mixture_of_other_formulas": [{"formula": "AuSbTe", "space_group": "C2/c", "share_of_atoms": 0.857, "formation_energy_eV_per_atom": -0.118, "structure_is_from": "OQMD"}, {"formula": "Au", "share_of_atoms": 0.143}], "energy_above_that_mixture_meV_per_atom": 102}, "notes_on_the_results": {"notes": ["DFT reaches this structure both by itself and after a learned potential has taken the relaxation's first steps. No distortion of lower symmetry was looked for, except any that an order of spins or orbitals brings, so the crystal may be unstable against one.", "No lower state came from starting with parallel spins."], "on_the_method": {"known_error": "On compounds with a large volume per atom in our tests, it missed measured formation enthalpies by 0.06 eV per atom and volumes by 1.7% on average. Its competing phases and elements may have used any of our builds. Put on one zero, their energies agreed within 0.13 meV per atom in nine of ten, but about one magnetic run in fifty ended in another state."}}, "run_times": {"relaxation_and_ground_state": ["The learned potential PET-MAD, first guess at the structure, which DFT may not use (7 atoms): 18 s on 4 vCPUs (AMD EPYC).", "r²SCAN+rVV10 single point, 2 runs (7 atoms, 60 k-points, spin-polarised): 21 to 22 s each on 4 vCPUs (AMD EPYC).", "r²SCAN+rVV10 single point, 4 runs (7 atoms): from 7 s (192 k-points, light settings) to 18 s (520 k-points) on 16 vCPUs (AMD EPYC), summing to 48 s.", "r²SCAN+rVV10 relaxation, 5 runs (7 atoms): from 7 s (96 k-points, 2 steps) to 45 s (520 k-points, 7 steps) on 16 vCPUs (AMD EPYC), summing to 2.0 min.", "r²SCAN+rVV10 single point with band energies (7 atoms, 270 k-points, bands at 594 k-points): 18 s on 16 vCPUs (AMD EPYC).", "r²SCAN+rVV10 single point with density of states (7 atoms, 112 k-points, 896-point k-mesh for the density of states): 13 s on 16 vCPUs (AMD EPYC).", "r²SCAN+rVV10+SOC single point with density of states (7 atoms, 112 k-points, 896-point k-mesh for the density of states): 60 s on 16 vCPUs (AMD EPYC).", "Together these used 73 vCPU-minutes."]}}